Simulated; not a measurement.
{"defect": "a vacancy of O", "passivant": "N", "place": "5.9 Å into the monoclinic HfO₂ from interface 1, monoclinic HfO₂(001) under amorphous SiO₂", "stack": "monoclinic HfO₂(001) on amorphous SiO₂", "series": ["the passivants of one O vacancy (at O52, a vacancy of O) in a stack of monoclinic HfO₂(001) on amorphous SiO₂, by the passivant", "N at the O vacancy of monoclinic HfO₂ in a stack of monoclinic HfO₂(001) on amorphous SiO₂, by its depth at interface 1, monoclinic HfO₂(001) under amorphous SiO₂"], "model": "The clean cell has 267 atoms and is 11.5 × 11.6 Å in the plane. It repeats 13 Å of monoclinic HfO₂ and 14 Å of amorphous SiO₂, with no vacuum. The periodic stack has 13 Å of monoclinic HfO₂(001), at its own lattice, and 14 Å of amorphous SiO₂, with two abrupt interfaces and no hydrogen. The glass was melted and quenched between the crystal's faces, with springs to keep the crystal whole, on the learned potential NEP89, and then annealed on the learned potential PET-MAD, while a restraint kept the layers from polarising along the normal. This one was chosen from 8 that r²SCAN relaxed, by their energies, gaps, built-in fields and odd coordinations. r²SCAN aged it by keeping whichever of 377 local disturbances lowered it, and relaxed its atoms and its period. It is one model of many possible local structures.", "method": "Plane-wave PAW DFT in our DFT code, with waves that fade out about a cutoff of 510 eV and end at 561, the one k-point (¼, ¼, ¼) and 0.01 eV of Gaussian smearing. The meta-GGA r²SCAN and the screened hybrid HSE06 each relaxed all the atoms, at a fixed lattice. The learned potential PET-MAD, which knows no charge, relaxed 36 starts of the bare defect and 44 with the passivant, and proposed their forms. Rough neutral single points, and then the relaxed states' orbitals, suggested which charges could be stable with the Fermi level between about -0.3 and 5.9 eV on HSE06's scale below. No charge past ±4 was tried, nor past ±2 in a cell that differs from the clean one only by an O atom or an added H. This case is an exception, as its search went on to +5. r²SCAN relaxed the likeliest forms, and any that were built by rule, with the charge +2, +1, 0, −1 or −2 when bare and +5, +4, +3, +2, +1, 0 or −1 with the passivant. In each charge that the bare defect or the passivated one held, it also relaxed any new form among the lowest two that another learned potential found from those forms and 32 or more distortions. For the bare and the passivated defect that search had two rounds, whose starts and forms are counted together, repeats included. The second had more and other distortions, and handed up to twice as many forms to r²SCAN. In the end, in the model of the images, one Gaussian and its dipole were replaced, unless that gave a lower energy, by three Gaussian charges of either sign, at the defect's centre and 4 Å above and below it, which add up to its own and are fitted to the far atoms' potential. The forms were then ranked again. HSE06 relaxed the lowest of them, and further starts. Each charge's lowest state was then solved again with a free spin and a search for lower electronic states. A charge counts only if it stays at the defect, and its periodic images are removed by this study's own solution of Komsa and Pasquarello's model for layered dielectrics. The single points are only of the charges that HSE06 holds. So small a cell can't show a shallow level. A layer's band edges are calculated apart, in the same functional on a k-mesh, and lined up by the potential at its inner atoms. They are the bulk material's, and lack a thin layer's confinement, though a monolayer's are those of the lone sheet. A crystal's have r²SCAN's shift from spin–orbit coupling, which nothing else has, and a glass's lie in the tails of its bands. No energy has vibrations or temperature.", "known_errors": "Against 10 measured activation energies of H₂'s reaction with dangling bonds and of the H's loss, with zero-point terms, HSE06 was 0.35 eV off on average (16% of their size). That missed our marks, but beat predicting no change between like cases. The others' mean misses were: HISS 0.36 eV (17%), r²SCAN 0.39 eV (18%). At the Si and Ge of a channel, its barriers counted from H₂ in the gas were on average 0.33 eV too low (21%), and its energies to free an H atom 0.48 eV too high (18%). Some of the measured barriers count from H₂ dissolved in the oxide, which could move that first error by 0.1 eV (6%) either way. Those are all in Si, SiGe, SiC or SiO₂, and no other material's, passivant's or step's energy was checked. r²SCAN's anharmonic X–H stretches were on average 2.6% from 12 measured ones, some of them on free surfaces. That failed our check, as it did no better between like cases than predicting no change. Against 10 measured levels of dangling bonds at Si and SiC under SiO₂, HSE06 was 0.58 eV off on average (28% of the gap). That failed our check, as it did no better between like cases than predicting no change. On Si its +1/0 levels were on average 0.31 eV too low (28%), and its 0/−1 levels 0.13 eV too high (12%). On SiC those of a C adatom over a second-layer C, which may not be the measured centre, were 2.01 eV too high (62%). Against 46 measured levels of main-group defects in bulk crystals, placed in the middle of such stacks' channels, HSE06 gave a value for 43, and was 0.13 eV off on average (7% of the gap). That missed our marks, but beat predicting no change between like cases. Against 24 measured levels of transition metals placed likewise, HSE06 was 0.18 eV off on average (13% of the gap). That passed our check. Against 9 measured levels in insulators, which are less surely assigned, HSE06 gave a value for 7, and was 0.54 eV off on average (8% of the insulator's calculated gap), mostly too low. That missed our marks, but beat predicting no change between like cases. Against 36 measured valence offsets at insulators, HSE06 was 0.73 eV off on average (36% of their size), mostly too low. That missed our marks, but beat predicting no change between like cases. HSE06's isotropic hyperfine couplings were a median of 22% from 9 measured ones. That missed our marks, but beat predicting no change between like cases. This stack's HSE06 barrier for holes from monoclinic HfO₂ into amorphous SiO₂, as a mean over its interfaces, is 0.44 eV (43%) under the median of 2 laboratories' measurements. A 4×4 k-mesh moved r²SCAN's formation energies of seven defects by up to 0.03 eV (about 1%) in a stack on Si that is 12 Å wide, and a Si vacancy's by 0.18 eV (about 5%) in one of 11 Å. The search for forms had one round unless the method says two, and it can miss a lower one, above all in a glass. After one round, a harder search put some charge over 0.1 eV lower in r²SCAN in 18 of 70 random defects, by 0.55 eV on average (19% of those formation energies) and up to 1.3. After two, a third round did so in 8 of 50 others, by 0.47 eV on average (23% of those formation energies) and up to 1.0. A state with fewer than two unpaired electrons had our DFT code's light search for lower electronic states, and its standard one lowered none of 180 such states. In 139 defects, VASP's r²SCAN levels on the same structures differed by 0.02 eV on average (0.8% of the first layer's HSE06 gap). In 73 cases drawn at random, a wider search from another seed found a passivated form over 0.1 eV lower in r²SCAN for 21, by up to 3.44 eV (74% of its binding energy). In 69 cases, VASP's r²SCAN binding energy on the same structures differed by 0.03 eV on average (0.5%).", "notes": ["With the passivant: In HSE06 these atoms have left their sites in the clean stack, by up to 2.4 Å: in charge +5, O241. The energies and levels of such a charge include that rearrangement."], "conventions": "Edges, levels and orbitals count from each functional's own valence edge of monoclinic HfO₂, where that layer comes nearest to the bare defect. A built-in field makes that edge vary with depth, which moves any energy that changes the charge. A binding energy is what it takes to remove the passivant, and a reaction energy is negative where passivation gives energy off. An energy at an edge or at mid-gap has the Fermi level there in monoclinic HfO₂, and each defect in its lowest held charge. Atoms keep their numbers in the clean stack, added ones follow those, and z runs across the layers. Each near atom is at its periodic image nearest the defect, so a bond may cross the cell's edge. An IAO charge is an atom's charge in our DFT code's intrinsic atomic orbitals.", "band_edges_eV": {"HSE06": {"monoclinic HfO₂": {"valence": 0.0, "conduction": 5.68}, "amorphous SiO₂": {"valence": -0.56, "conduction": 6.91}}, "HISS": {"monoclinic HfO₂": {"valence": 0.0, "conduction": 6.51}, "amorphous SiO₂": {"valence": -0.64, "conduction": 7.9}}, "TASK": {"monoclinic HfO₂": {"valence": 0.0, "conduction": 5.51}, "amorphous SiO₂": {"valence": -0.49, "conduction": 8.01}}, "r²SCAN": {"monoclinic HfO₂": {"valence": 0.0, "conduction": 4.58}, "amorphous SiO₂": {"valence": -0.47, "conduction": 5.9}}, "G₀W₀ from HSE06, in the bulk crystal, on HSE06's scale, with no like correction to the defect's levels": {"known_error": "G₀W₀'s edges aren't shown to be better than the hybrids'. It has no vertex terms or vibrations, its gap of Si is 1.41 eV, or 26% over the 1.12 measured at room temperature, and a start from r²SCAN made seven crystals' gaps 6 to 15% narrower.", "monoclinic HfO₂": {"valence": -0.84, "conduction": 5.76}}}, "binding_energy_eV": {"against a free N atom": {"with both in charge +2": {"HSE06": 1.88, "HISS": 1.74, "r²SCAN": 1.98}, "with both in charge +1": {"HSE06": 3.97, "HISS": 3.84, "r²SCAN": 4.0}, "with both in charge 0": {"HSE06": 5.95, "HISS": 6.02, "r²SCAN": 6.19}, "with both in charge −1": {"HSE06": 9.27, "HISS": 9.39, "r²SCAN": 9.38}, "at the valence edge": {"HSE06": 4.73, "HISS": 5.85, "r²SCAN": 2.44}, "at mid-gap": {"HSE06": 4.8, "HISS": 4.18, "r²SCAN": 5.61}, "at the conduction edge": {"HSE06": 9.22, "HISS": 9.31, "r²SCAN": 9.38}}}, "reaction_energy_at_mid-gap_eV": {"exchanging atoms with N₂ molecules": {"HSE06": 0.1, "HISS": 0.51, "r²SCAN": -0.82}, "from NH₃, giving off 3/2 H₂": {"HSE06": 1.22, "HISS": 1.74, "r²SCAN": 0.17}}, "effect on the gap of monoclinic HfO₂": {"bare, it has a deep level in the gap; with the passivant, it has a deep level in the gap, though the search didn't reach charge +7, which may be lower": ["HSE06", "HISS", "TASK", "r²SCAN"]}, "lowest_held_charges_as_the_Fermi_level_rises_through_that_gap": {"bare": {"HSE06": ["+2", "+1", "0", "−1", "−2"], "HISS": ["+2", "+1", "0", "−1", "−2"], "TASK": ["+2", "+1", "0", "−1", "−2"], "r²SCAN": ["+2", "+1", "0"]}, "passivated": {"HSE06": ["+5", "+3", "+2", "+1", "0", "−1"], "HISS": ["+5", "+3", "+2", "+1", "0", "−1"], "TASK": ["+5", "+3", "+2", "+1", "0", "−1"], "r²SCAN": ["+5", "+3", "+2", "+1", "0", "−1"]}}, "charge_transition_levels_eV": {"bare": {"+2/+1": {"HSE06": 3.52, "HISS": 4.11, "TASK": 3.23, "r²SCAN": 2.75}, "+1/0": {"HSE06": 4.03, "HISS": 4.68, "TASK": 3.74, "r²SCAN": 3.31}, "0/−1": {"HSE06": 5.44, "HISS": 6.2, "TASK": 5.13, "r²SCAN": 4.59}, "−1/−2": {"HSE06": 5.63, "HISS": 6.44, "TASK": 5.25, "r²SCAN": 4.8}}, "passivated": {"+5/+4, which are never the lowest together in HSE06": {"HSE06": 0.97, "HISS": 1.32, "TASK": 0.57, "r²SCAN": 0.21}, "+5/+3": {"HSE06": 0.9, "HISS": 1.3, "TASK": 0.2, "r²SCAN": 0.05}, "+4/+3, which are never the lowest together in HSE06": {"HSE06": 0.83, "HISS": 1.28, "TASK": -0.18, "r²SCAN": -0.1}, "+3/+2": {"HSE06": 1.04, "HISS": 1.5, "TASK": 0.77, "r²SCAN": 0.36}, "+2/+1": {"HSE06": 1.43, "HISS": 2.01, "TASK": 0.89, "r²SCAN": 0.72}, "+1/0": {"HSE06": 2.05, "HISS": 2.5, "TASK": 1.27, "r²SCAN": 1.12}, "0/−1": {"HSE06": 2.12, "HISS": 2.83, "TASK": 1.41, "r²SCAN": 1.39}}}, "agreement_of_the_functionals": {"spread_of_the_binding_energy_at_mid-gap": "1.43 eV, or 30% of HSE06's binding energy", "all_give_the_reaction_with_the_elements_one_sign": false}, "bare_at_mid-gap_in_HSE06": [{"charge": "+2", "net_spin_moment_mu_B": 0, "atoms": [{"atom": "Hf23", "bonds_angstrom": {"O59": 2.033, "O77": 2.042, "O82": 2.058, "O61": 2.095, "O69": 2.12, "O79": 2.155}, "iao_charge": 1.53, "iao_charge_in_the_clean_stack": 1.55}, {"atom": "Hf27", "bonds_angstrom": {"O67": 2.005, "O53": 2.022, "O64": 2.102, "O74": 2.114, "O89": 2.158, "O73": 2.186}, "iao_charge": 1.53, "iao_charge_in_the_clean_stack": 1.55}, {"atom": "Hf33", "bonds_angstrom": {"O92": 2.022, "O89": 2.038, "O108": 2.046, "O79": 2.126, "O114": 2.13, "O70": 2.157}, "iao_charge": 1.53, "iao_charge_in_the_clean_stack": 1.54}], "distances_across_the_defect_angstrom": {"Hf27–Hf33": 3.6, "Hf23–Hf33": 3.89, "Hf23–Hf27": 4.4}, "largest_move_of_a_host_atom_angstrom": {"within 5 Å": 0.39, "beyond": 0.16}, "localised_orbitals": [{"eV": 4.55, "spin": "both", "filling": 0.0, "share_on_the_near_atoms": 0.84, "largest_shares": {"Hf27": 0.26, "Hf33": 0.13, "O79": 0.09, "Hf23": 0.08}}], "included_correction_for_periodic_images_eV": 0.14}], "passivated_in_HSE06": [{"charge": "+5", "net_spin_moment_mu_B": 0, "atoms": [{"atom": "N268", "bonds_angstrom": {"O92": 1.227, "O64": 1.244, "Hf23": 2.244}, "bond_angles_degrees": [113.0, 114.1, 132.5], "iao_charge": 0.37}, {"atom": "Hf4", "bonds_angstrom": {"O203": 1.899, "O131": 1.939, "O126": 2.051, "O209": 2.121, "O120": 2.442, "O137": 2.46}, "iao_charge": 1.62, "iao_charge_in_the_clean_stack": 1.6}, {"atom": "O101", "bonds_angstrom": {"Hf20": 2.038, "Hf14": 2.069, "Hf10": 2.108}, "bond_angles_degrees": [108.1, 112.6, 137.9], "iao_charge": -0.75, "iao_charge_in_the_clean_stack": -0.78}, {"atom": "Hf11", "bonds_angstrom": {"O96": 1.987, "O127": 1.999, "O86": 2.016, "O119": 2.151, "O103": 2.169, "O74": 2.218}, "iao_charge": 1.55, "iao_charge_in_the_clean_stack": 1.55}, {"atom": "O64", "bonds_angstrom": {"N268": 1.244, "Hf27": 2.352, "Hf17": 2.516}, "bond_angles_degrees": [89.4, 100.6, 162.5], "iao_charge": -0.34, "iao_charge_in_the_clean_stack": -0.81}, {"atom": "Hf21", "bonds_angstrom": {"O51": 1.936, "O86": 1.976, "O54": 1.992, "O62": 2.059, "O73": 2.436, "O75": 2.528}, "iao_charge": 1.54, "iao_charge_in_the_clean_stack": 1.55}, {"atom": "Hf36", "bonds_angstrom": {"O106": 2.027, "O88": 2.04, "O122": 2.111, "O241": 2.132, "O73": 2.14, "O62": 2.378, "O117": 2.504}, "iao_charge": 1.56, "iao_charge_in_the_clean_stack": 1.55}, {"atom": "O92", "bonds_angstrom": {"N268": 1.227, "Hf27": 2.135, "Hf33": 2.247}, "bond_angles_degrees": [100.5, 107.2, 148.3], "iao_charge": -0.28, "iao_charge_in_the_clean_stack": -0.74}], "new_bonds_angstrom": {"Hf2–O230": 2.69, "Hf23–N268": 2.24, "Hf27–O92": 2.13, "Hf33–O241": 2.08, "Hf36–O241": 2.13, "O64–N268": 1.24, "O92–N268": 1.23}, "broken_bonds_angstrom": {"Hf4–O101": 3.12, "Hf11–O64": 3.31, "Hf21–O64": 2.92, "Hf36–O92": 3.16, "Hf42–O92": 4.39, "Hf47–O241": 3.77}, "largest_move_of_a_host_atom_angstrom": {"within 5 Å": 2.42, "beyond": 0.44}, "localised_orbitals": [{"eV": 1.68, "spin": "both", "filling": 0.0, "share_on_the_near_atoms": 0.95, "largest_shares": {"N268": 0.44, "O92": 0.2, "O64": 0.18}}], "included_correction_for_periodic_images_eV": 0.76}, {"charge": "+4", "net_spin_moment_mu_B": 1, "atoms": [{"atom": "N268", "bonds_angstrom": {"O92": 1.333, "O59": 1.339, "Hf27": 2.478}, "bond_angles_degrees": [110.4, 113.7, 122.5], "iao_charge": 0.08}, {"atom": "Hf42", "bonds_angstrom": {"O241": 1.921, "O122": 2.026, "O244": 2.088, "O233": 2.095, "O114": 2.149, "O109": 2.286}, "iao_charge": 1.55, "iao_charge_in_the_clean_stack": 1.53}, {"atom": "O92", "bonds_angstrom": {"N268": 1.333, "Hf33": 2.252, "Hf36": 2.307}, "bond_angles_degrees": [98.5, 106.8, 137.9], "iao_charge": -0.45, "iao_charge_in_the_clean_stack": -0.74}], "new_bonds_angstrom": {"Hf27–N268": 2.48, "O59–N268": 1.34, "O92–N268": 1.33}, "broken_bonds_angstrom": {"Hf42–O92": 3.23}, "largest_move_of_a_host_atom_angstrom": {"within 5 Å": 1.15, "beyond": 0.31}, "hirshfeld_spins": {"N268": 0.47, "O92": 0.18, "O59": 0.17}, "hyperfine_couplings_MHz": [{"atom": "N268", "isotope": "N-14", "isotropic": 35.1, "principal_values": [0.7, 2.1, 102.5]}, {"atom": "O92", "isotope": "O-17", "isotropic": -18.4, "principal_values": [-83.1, 13.0, 14.9]}, {"atom": "O59", "isotope": "O-17", "isotropic": -18.6, "principal_values": [-80.9, 11.3, 13.9]}, {"atom": "Hf23", "isotope": "Hf-177", "isotropic": -20.5, "principal_values": [-25.7, -24.1, -11.7]}], "localised_orbitals": [{"eV": -0.76, "spin": "up", "filling": 1.0, "share_on_the_near_atoms": 0.53, "largest_shares": {"N268": 0.21, "O59": 0.11, "O92": 0.11}}, {"eV": 2.11, "spin": "down", "filling": 0.0, "share_on_the_near_atoms": 0.93, "largest_shares": {"N268": 0.43, "O92": 0.16, "O59": 0.16}}], "included_correction_for_periodic_images_eV": 0.73}, {"charge": "+3", "net_spin_moment_mu_B": 2, "atoms": [{"atom": "N268", "bonds_angstrom": {"O92": 1.245, "Hf23": 2.405, "Hf27": 2.426}, "bond_angles_degrees": [116.0, 117.8, 125.6], "iao_charge": -0.1}, {"atom": "O92", "bonds_angstrom": {"N268": 1.245, "Hf33": 2.245, "Hf36": 2.329}, "bond_angles_degrees": [87.7, 110.6, 144.8], "iao_charge": -0.25, "iao_charge_in_the_clean_stack": -0.74}, {"atom": "Hf42", "bonds_angstrom": {"O241": 1.916, "O122": 2.041, "O244": 2.092, "O233": 2.094, "O114": 2.15, "O109": 2.276}, "iao_charge": 1.55, "iao_charge_in_the_clean_stack": 1.53}], "new_bonds_angstrom": {"Hf23–N268": 2.4, "Hf27–N268": 2.43, "O92–N268": 1.24}, "broken_bonds_angstrom": {"Hf42–O92": 3.12}, "largest_move_of_a_host_atom_angstrom": {"within 5 Å": 1.02, "beyond": 0.27}, "hirshfeld_spins": {"N268": 1.06, "O92": 0.52}, "hyperfine_couplings_MHz": [{"atom": "O92", "isotope": "O-17", "isotropic": -26.2, "principal_values": [-67.0, -33.4, 21.7]}, {"atom": "N268", "isotope": "N-14", "isotropic": 22.8, "principal_values": [-12.3, 34.5, 46.3]}, {"atom": "O59", "isotope": "O-17", "isotropic": -6.7, "principal_values": [-16.2, -1.9, -1.9]}, {"atom": "Hf27", "isotope": "Hf-177", "isotropic": 10.1, "principal_values": [7.1, 7.4, 15.7]}], "localised_orbitals": [{"eV": 2.01, "spin": "down", "filling": 0.0, "share_on_the_near_atoms": 0.94, "largest_shares": {"N268": 0.45, "O92": 0.28}}, {"eV": 2.41, "spin": "down", "filling": 0.0, "share_on_the_near_atoms": 0.95, "largest_shares": {"N268": 0.54, "O92": 0.17}}], "included_correction_for_periodic_images_eV": 0.44}, {"charge": "+2", "net_spin_moment_mu_B": 1, "atoms": [{"atom": "N268", "bonds_angstrom": {"O92": 1.37, "Hf23": 2.24, "Hf27": 2.282}, "bond_angles_degrees": [113.2, 114.5, 132.4], "iao_charge": -0.32}, {"atom": "Hf42", "bonds_angstrom": {"O241": 1.918, "O122": 2.03, "O244": 2.097, "O233": 2.1, "O114": 2.132, "O109": 2.283}, "iao_charge": 1.54, "iao_charge_in_the_clean_stack": 1.53}, {"atom": "O92", "bonds_angstrom": {"N268": 1.37, "Hf33": 2.14, "Hf36": 2.245}, "bond_angles_degrees": [85.0, 112.5, 146.6], "iao_charge": -0.45, "iao_charge_in_the_clean_stack": -0.74}], "new_bonds_angstrom": {"Hf23–N268": 2.24, "Hf27–N268": 2.28, "O92–N268": 1.37}, "broken_bonds_angstrom": {"Hf42–O92": 3.11}, "largest_move_of_a_host_atom_angstrom": {"within 5 Å": 1.01, "beyond": 0.26}, "hirshfeld_spins": {"N268": 0.61, "O92": 0.15}, "hyperfine_couplings_MHz": [{"atom": "N268", "isotope": "N-14", "isotropic": 31.0, "principal_values": [-6.2, -4.3, 103.6]}, {"atom": "O92", "isotope": "O-17", "isotropic": -12.8, "principal_values": [-65.6, 12.1, 15.0]}, {"atom": "Hf33", "isotope": "Hf-177", "isotropic": -22.2, "principal_values": [-26.8, -25.7, -13.9]}, {"atom": "O79", "isotope": "O-17", "isotropic": -12.4, "principal_values": [-25.8, -5.8, -5.6]}], "localised_orbitals": [{"eV": -0.05, "spin": "up", "filling": 1.0, "share_on_the_near_atoms": 0.84, "largest_shares": {"N268": 0.35, "O92": 0.28, "O59": 0.06}}, {"eV": 0.21, "spin": "down", "filling": 1.0, "share_on_the_near_atoms": 0.89, "largest_shares": {"N268": 0.4, "O92": 0.29}}, {"eV": 2.56, "spin": "down", "filling": 0.0, "share_on_the_near_atoms": 0.94, "largest_shares": {"N268": 0.54, "O92": 0.13}}], "included_correction_for_periodic_images_eV": 0.2}, {"charge": "+1", "net_spin_moment_mu_B": 0, "atoms": [{"atom": "N268", "bonds_angstrom": {"O92": 1.487, "Hf27": 2.147, "Hf23": 2.163, "Hf33": 2.208}, "bond_angles_degrees": [64.0, 100.9, 108.8, 109.1, 114.7, 134.7], "iao_charge": -0.56}, {"atom": "Hf42", "bonds_angstrom": {"O241": 1.917, "O122": 2.026, "O244": 2.104, "O233": 2.105, "O114": 2.118, "O109": 2.295}, "iao_charge": 1.54, "iao_charge_in_the_clean_stack": 1.53}, {"atom": "O92", "bonds_angstrom": {"N268": 1.487, "Hf33": 2.052, "Hf36": 2.166}, "bond_angles_degrees": [75.3, 115.5, 151.7], "iao_charge": -0.5, "iao_charge_in_the_clean_stack": -0.74}], "new_bonds_angstrom": {"Hf23–N268": 2.16, "Hf27–N268": 2.15, "Hf33–N268": 2.21, "O92–N268": 1.49}, "broken_bonds_angstrom": {"Hf42–O92": 3.04}, "largest_move_of_a_host_atom_angstrom": {"within 5 Å": 0.94, "beyond": 0.22}, "localised_orbitals": [{"eV": 0.3, "spin": "both", "filling": 1.0, "share_on_the_near_atoms": 0.88, "largest_shares": {"N268": 0.42, "O92": 0.26}}, {"eV": 0.43, "spin": "both", "filling": 1.0, "share_on_the_near_atoms": 0.89, "largest_shares": {"N268": 0.51, "O92": 0.11}}], "included_correction_for_periodic_images_eV": 0.05}, {"charge": "0", "net_spin_moment_mu_B": 1, "atoms": [{"atom": "N268", "bonds_angstrom": {"Hf27": 2.105, "Hf23": 2.12, "Hf33": 2.18}, "bond_angles_degrees": [102.6, 110.7, 146.2], "iao_charge": -0.65}], "new_bonds_angstrom": {"Hf23–N268": 2.12, "Hf27–N268": 2.1, "Hf33–N268": 2.18}, "largest_move_of_a_host_atom_angstrom": {"within 5 Å": 0.07, "beyond": 0.05}, "hirshfeld_spins": {"N268": 0.72}, "hyperfine_couplings_MHz": [{"atom": "N268", "isotope": "N-14", "isotropic": 16.5, "principal_values": [-20.0, -19.5, 89.1]}, {"atom": "O92", "isotope": "O-17", "isotropic": -16.2, "principal_values": [-31.8, -8.6, -8.3]}, {"atom": "Hf23", "isotope": "Hf-177", "isotropic": -23.7, "principal_values": [-26.0, -25.2, -20.0]}, {"atom": "Hf27", "isotope": "Hf-177", "isotropic": -22.4, "principal_values": [-23.7, -22.6, -21.0]}], "localised_orbitals": [{"eV": -0.08, "spin": "down", "filling": 1.0, "share_on_the_near_atoms": 0.39, "largest_shares": {"N268": 0.22, "O191": 0.08, "O249": 0.05}}, {"eV": 0.18, "spin": "up", "filling": 1.0, "share_on_the_near_atoms": 0.72, "largest_shares": {"N268": 0.42, "O82": 0.07}}, {"eV": 0.48, "spin": "down", "filling": 1.0, "share_on_the_near_atoms": 0.83, "largest_shares": {"N268": 0.53}}, {"eV": 3.17, "spin": "down", "filling": 0.0, "share_on_the_near_atoms": 0.94, "largest_shares": {"N268": 0.62}}], "included_correction_for_periodic_images_eV": 0.0}, {"charge": "−1", "net_spin_moment_mu_B": 0, "atoms": [{"atom": "N268", "bonds_angstrom": {"Hf23": 1.995, "Hf27": 2.011, "Hf33": 2.064}, "bond_angles_degrees": [103.0, 112.1, 144.4], "iao_charge": -0.86}], "new_bonds_angstrom": {"Hf23–N268": 2.0, "Hf27–N268": 2.01, "Hf33–N268": 2.06}, "largest_move_of_a_host_atom_angstrom": {"within 5 Å": 0.1, "beyond": 0.08}, "localised_orbitals": [{"eV": 0.23, "spin": "both", "filling": 1.0, "share_on_the_near_atoms": 0.36, "largest_shares": {"N268": 0.21, "O124": 0.11, "O191": 0.1, "O255": 0.09}}, {"eV": 0.27, "spin": "both", "filling": 1.0, "share_on_the_near_atoms": 0.41, "largest_shares": {"N268": 0.24, "O124": 0.09, "O255": 0.06, "O191": 0.06}}, {"eV": 0.76, "spin": "both", "filling": 1.0, "share_on_the_near_atoms": 0.82, "largest_shares": {"N268": 0.52}}, {"eV": 1.18, "spin": "both", "filling": 1.0, "share_on_the_near_atoms": 0.92, "largest_shares": {"N268": 0.59}}], "included_correction_for_periodic_images_eV": 0.04, "near_atoms_angstrom": {"N268": [-0.01, 0.03, 0.03], "Hf27": [0.92, -1.73, -0.29], "Hf23": [-0.46, 1.79, -0.78], "Hf33": [-1.05, -0.3, 1.78], "O79": [-2.05, 1.42, 0.85], "O89": [-0.11, -2.12, 1.59], "O92": [0.65, 0.34, 2.71], "O82": [-0.1, 0.95, -2.69], "O53": [-0.8, -2.57, -1.05], "O64": [2.22, -0.74, -1.74], "O73": [2.63, -0.95, 0.95], "O59": [1.53, 2.23, -1.22], "O70": [-2.78, -1.18, 0.67], "O69": [-2.38, 1.6, -1.76], "Hf36": [2.59, 0.7, 2.25], "O61": [-0.43, 3.48, 0.56], "O88": [2.18, 2.5, 1.41]}}], "higher_forms_with_the_passivant": {"charge +5": {"HSE06": [{"eV_higher": 0.62, "net_spin_moment_mu_B": 0, "new_bonds_angstrom": {"Hf23–N268": 2.22, "O59–N268": 1.21, "O92–N268": 1.25}, "broken_bonds_angstrom": {"Hf42–O92": 3.31}}, {"eV_higher": 0.83, "net_spin_moment_mu_B": 0, "new_bonds_angstrom": {"Hf27–N268": 2.48, "O59–N268": 1.23, "O92–N268": 1.26}, "broken_bonds_angstrom": {"Hf17–O59": 2.93, "Hf42–O92": 3.12}}], "r²SCAN": [{"eV_higher": 0.59, "net_spin_moment_mu_B": 0, "new_bonds_angstrom": {"Hf23–N268": 2.21, "O59–N268": 1.23, "O92–N268": 1.27}, "broken_bonds_angstrom": {"Hf42–O92": 3.27}}, {"eV_higher": 0.85, "net_spin_moment_mu_B": 0, "new_bonds_angstrom": {"Hf27–N268": 2.47, "O59–N268": 1.27, "O92–N268": 1.3}, "broken_bonds_angstrom": {"Hf17–O59": 2.86, "Hf42–O92": 3.12}}]}, "charge +3": {"r²SCAN": [{"eV_higher": 0.36, "net_spin_moment_mu_B": 0, "new_bonds_angstrom": {"Hf23–N268": 2.2, "Hf27–N268": 2.37, "O59–N268": 1.5, "O92–N268": 1.45}, "broken_bonds_angstrom": {"Hf42–O92": 3.21}}, {"eV_higher": 0.64, "net_spin_moment_mu_B": 0, "new_bonds_angstrom": {"Hf23–N268": 2.24, "Hf27–N268": 2.85, "Hf33–N268": 2.21, "O79–N268": 1.66, "O92–N268": 1.37}}]}, "charge +2": {"r²SCAN": [{"eV_higher": 0.41, "net_spin_moment_mu_B": 1, "new_bonds_angstrom": {"Hf23–N268": 2.23, "Hf27–N268": 2.16, "O64–N268": 1.38}, "broken_bonds_angstrom": {"Hf4–O101": 3.0, "Hf11–O64": 3.27}}, {"eV_higher": 0.84, "net_spin_moment_mu_B": 1, "new_bonds_angstrom": {"Hf23–N268": 2.15, "Hf33–N268": 2.17, "O79–N268": 1.42}}]}, "charge +1": {"HSE06": [{"eV_higher": 0.7, "net_spin_moment_mu_B": 2, "new_bonds_angstrom": {"Hf23–N268": 2.17, "Hf27–N268": 2.19, "Hf33–N268": 2.5}}], "r²SCAN": [{"eV_higher": 0.46, "net_spin_moment_mu_B": 2, "new_bonds_angstrom": {"Hf23–N268": 2.17, "Hf27–N268": 2.19, "Hf33–N268": 2.47}}, {"eV_higher": 0.6, "net_spin_moment_mu_B": 0, "new_bonds_angstrom": {"Hf23–N268": 2.03, "Hf27–N268": 2.13, "O82–N268": 1.55}}, {"eV_higher": 1.07, "net_spin_moment_mu_B": 0, "new_bonds_angstrom": {"Hf23–N268": 2.05, "Hf33–N268": 2.11, "O79–N268": 1.59}}]}}, "run_times": ["r²SCAN relaxation in our DFT code, 7 runs (266 to 267 atoms): 128 to 474 s each on 16 vCPUs (AMD EPYC).", "search of the defect's forms with the learned potential PET-MAD, 4 runs (266 to 267 atoms): 100 to 193 s each on 16 vCPUs (AMD EPYC, Intel Xeon).", "r²SCAN single point with a search for lower states in our DFT code, 6 runs (266 to 267 atoms): 170 to 420 s each on 32 vCPUs (AMD EPYC).", "r²SCAN rough single points on the proposed forms in our DFT code, 5 runs (266 to 267 atoms): 84 to 405 s each on 16 vCPUs (AMD EPYC, AMD EPYC 9755, Intel Xeon Platinum 8488C).", "relaxations with a learned potential, and not DFT, 21 runs (266 to 267 atoms): 4 to 29 s each on one shared H100.", "HSE06 relaxation in our DFT code (267 atoms): 445 s on 32 vCPUs (AMD EPYC).", "HSE06 single point with a search for lower states in our DFT code, 6 runs (266 to 267 atoms): 58 to 76 s each on one H200.", "HSE06 relaxation in our DFT code, 5 runs (266 atoms): 22 to 47 s each on one H200.", "r²SCAN relaxation in our DFT code, 33 runs (267 atoms): 13 to 63 s each on one H100.", "r²SCAN single point with a search for lower states in our DFT code, 8 runs (267 atoms): 19 to 35 s each on one H100.", "HSE06 relaxation in our DFT code, 10 runs (267 atoms): 21 to 47 s each on one H100.", "HSE06 single point with a search for lower states in our DFT code, 8 runs (267 atoms): 60 to 134 s each on one H100.", "HISS single point with a search for lower states in our DFT code, 6 runs (266 to 267 atoms): 78 to 118 s each on one H200.", "TASK single point with a search for lower states in our DFT code, 5 runs (266 atoms): 196 to 1,435 s each on 32 vCPUs (AMD EPYC, Intel Xeon).", "TASK single point with a search for lower states in our DFT code (267 atoms): 20 s on one H200.", "HISS single point with a search for lower states in our DFT code, 7 runs (267 atoms): 84 to 212 s each on one H100.", "TASK single point with a search for lower states in our DFT code, 7 runs (267 atoms): 19 to 33 s each on one H100."]}